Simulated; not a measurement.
{"formula": "SrCa8Sb6", "space_group": "R-3", "property": "electric field gradients and quadrupole couplings", "method": {"name": "r²SCAN+rVV10", "program": "dft", "known_error": "In our tests on 74 crystals, 83 quadrupole couplings of various elements lay typically 10% from the measured ones, and within 25% four times in five, though small ones can be far off."}, "notes": ["The gradients are for atoms at rest. Vzz is the tensor's principal value of largest size. A coupling is the size of eQVzz/h, for the isotope's tabulated quadrupole moment Q (Stone, IAEA, INDC(NDS)-0833, 2021). A site's number counts its element's sites in the structure's order.", "Spin–orbit coupling is left out, which can move the gradients at and beside Sb. In our tests it moved some heavy elements' by next to nothing, and Bi's in Bi₂Se₃ by over half.", "The remaining notes are on the crystal's structure and ground state.", "The gap in r²SCAN+rVV10 is typically 20 to 30% too narrow, by our tests."], "caution": "Some of these results are doubtful; see the notes after them.", "structure": {"cell": {"a": 8.846, "c": 22.796}, "sites": [["Sr", "3a", 0, 0, 0], ["Ca", "6c", 0, 0, 0.3331], ["Ca", "18f", 0.0011, 0.3322, 0.1151], ["Sb", "18f", 0.0009, 0.3378, 0.924]], "relaxed_in": "r²SCAN+rVV10", "starting_structure": "a calculated one from the Alexandria database"}, "values": {"sites": {"Sr": {"Vzz_1e21_V_per_m2": 1.16, "asymmetry": 0.0, "isotope": "87Sr", "quadrupole_coupling_size_MHz": 8.55, "highest_NQR_line_MHz": 1.42}, "Ca1": {"Vzz_1e21_V_per_m2": 0.31, "asymmetry": 0.0, "isotope": "43Ca", "quadrupole_coupling_size_MHz": 0.302, "highest_NQR_line_MHz": 0.065}, "Ca2": {"Vzz_1e21_V_per_m2": 0.9, "asymmetry": 0.17, "isotope": "43Ca", "quadrupole_coupling_size_MHz": 0.889, "highest_NQR_line_MHz": 0.19}, "Sb": {"Vzz_1e21_V_per_m2": -2.66, "asymmetry": 0.85, "Vzz_axis": "towards a neighbouring Ca", "isotope": "121Sb", "quadrupole_coupling_size_MHz": 34.9, "highest_NQR_line_MHz": 9.45}}}, "ground_state": {"method": "r²SCAN+rVV10", "program": "dft", "energy_above_hull_meV_per_atom": 25, "magnetic_order": "none"}, "notes_on_the_results": {"notes": ["By Löwdin's projections, Sb's p orbital along the axis of Vzz holds 1.45 electrons, and the two across it 1.44 each on average. These counts move charge from anions to cations, so they compare only between sites with like neighbours, and to about 0.03 electron. In our tests an imbalance of under 0.2 electron followed the gradient poorly.", "Where the asymmetry is near 1, Vzz's sign and axis say little."]}, "run_times": {"this_property": ["r²SCAN+rVV10 single point with electric field gradients (15 atoms, 98 k-points): 8 s on 16 vCPUs (AMD EPYC).", "r²SCAN+rVV10 single point (15 atoms, 98 k-points): 32 s on 16 vCPUs (AMD EPYC).", "Together these used 11 vCPU-minutes."]}}